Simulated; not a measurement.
{"material": "amorphous DyGaO₃ on GaN", "family": "amorphous insulators on GaN and silicon carbide", "design": {"channel": "GaN", "host": "Dy", "guest": "Ga", "share": 0.5, "nitrogen": 0}, "what": "one periodic stack of amorphous DyGaO₃ and GaN(0001), with two interfaces", "formula": "Dy23Ga143H18N120O78", "method": "Quenched from the melt with the learned potential PET-MAD, and partly relaxed in r²SCAN (our DFT code) with the channel's inner planes held. The barriers use this stack's line-up, HSE06 edges for the channel, and dielectric-dependent PBE0 edges for the vibrating glass. The channel is two mirrored halves, whose backs are capped with hydrogen and face each other across a gap.", "check_against_measurements": {"summary": "Barriers for holes were compared with 18 photoemission values from three groups, mostly of simple oxides on GaN. A change of insulator within one group's values was 0.63 eV off, against 1.03 eV for predicting no change, but among the metal oxides alone it was hardly better than predicting no change. Barriers for electrons failed the same check (1.6 eV off, no better than no change), and oxynitrides, the interface's own dipole and the other properties are unchecked.", "properties": {"barrier for holes": {"bar": "missed, with an error in a change of 0.63 eV, where 0.5 was allowed and predicting no change gives 1.03", "least_change_taken_as_resolved": "0.65 eV"}}, "failed": {"barrier for electrons": "an error in a change of 1.63 eV, against a bar of 0.50 and 1.60 for predicting no change"}}, "known_limit": "Against 12 measured cases on GaN and SiC, ten of this method's conduction edges were within about 0.8 eV, as often high as low. MgO's was about 3 eV too low, and that of an oxide of Al and Ti 1.5 eV too high. So a change in the barrier for electrons between insulators was no better than predicting none. Where our DFT code holds a lanthanide's 4f shell in the core, it uses pslibrary's PAW files with an added f projector. That projector was set by agreement with VASP, so a repeat in VASP isn't wholly independent.", "caveats": ["The learned potential treated Dy as Y. DFT has Dy with its 4f shell in the core, so the edges leave out any 4f levels.", "By our own rule, a cell is partly crystallised if its cations' strongest Bragg peak is over half a perfect crystal's. Glassy ones have 0.15 to 0.4 of it, and some lie between.", "The hybrid's gaps of these glasses can miss those of real films by about 2 eV either way. Silica's is 9.9 eV against a measured 8.9 (Afanas'ev and Stesmans, 2000), and MgO's barriers on GaN are 2.3 eV for holes and 0.1 for electrons, against a measured 1.2 and 2.8 (Supardan and colleagues, 2019)."], "against_photoemission": "This very pair wasn't compared. In the check's Ga₂O₃ on GaN, the insulator's conduction edge over the channel's valence edge is 0.38 eV below one group's measured value, and the barrier for holes is within 0.1 eV of one group's measured value. This design may miss by another amount.", "quench_ps": 14.1, "partly_crystallised": false, "strongest_bragg_peak_of_the_cations": 0.251, "barriers_ev": {"electrons": 1.281, "holes": 0.886}, "r2scan_gap_at_one_k_point_ev": 2.424, "largest_force_left_ev_angstrom": 0.118, "structure_from_learned_potential": {"lattice_angstrom": [[9.567, 5.524, 0.0], [-9.567, 5.524, 0.0], [0.0, 0.0, 46.975]], "sites_fractional": [["Ga", 0.0015, 0.497, 0.5988], ["Ga", 0.1636, 0.8273, 0.5969], ["Ga", 0.002, 0.997, 0.5982], ["Ga", 0.1627, 0.3246, 0.5996], ["Ga", 0.3326, 0.6618, 0.5991], ["Ga", 0.3377, 0.1663, 0.5959], ["Ga", 0.5007, 0.4957, 0.6], ["Ga", 0.6641, 0.8313, 0.5988], ["Ga", 0.4958, 0.9921, 0.5982], ["Ga", 0.6668, 0.3321, 0.5894], ["Ga", 0.8321, 0.6668, 0.5931], ["Ga", 0.8312, 0.1659, 0.5962], ["N", 0.1668, 0.6622, 0.584], ["N", 0.332, 0.9949, 0.5839], ["N", 0.1686, 0.1641, 0.5838], ["N", 0.3322, 0.4933, 0.5857], ["N", 0.4973, 0.8283, 0.5839], ["N", 0.5013, 0.3343, 0.5824], ["N", 0.6611, 0.6634, 0.5836], ["N", 0.8333, 0.9976, 0.5846], ["N", 0.6609, 0.1616, 0.5832], ["N", 0.8361, 0.497, 0.5828], ["N", 0.0014, 0.8335, 0.5823], ["N", 0.9998, 0.332, 0.5839], ["Ga", 0.1673, 0.6661, 0.5425], ["Ga", 0.3332, 0.9989, 0.5422], ["Ga", 0.1662, 0.1666, 0.5424], ["Ga", 0.333, 0.499, 0.5434], ["Ga", 0.4994, 0.832, 0.5425], ["Ga", 0.4984, 0.3342, 0.5409], ["Ga", 0.6644, 0.6663, 0.5422], ["Ga", 0.8334, 0.9987, 0.5426], ["Ga", 0.6657, 0.1639, 0.5411], ["Ga", 0.836, 0.5009, 0.5408], ["Ga", 0.0014, 0.8349, 0.5414], ["Ga", 0.0009, 0.3339, 0.5425], ["N", 0.0, 0.5, 0.5284], ["N", 0.1667, 0.8333, 0.5284], ["N", 0.0, 0.0, 0.5284], ["N", 0.1667, 0.3333, 0.5284], ["N", 0.3333, 0.6667, 0.5284], ["N", 0.3333, 0.1667, 0.5284], ["N", 0.5, 0.5, 0.5284], ["N", 0.6667, 0.8333, 0.5284], ["N", 0.5, 0.0, 0.5284], ["N", 0.6667, 0.3333, 0.5284], ["N", 0.8333, 0.6667, 0.5284], ["N", 0.8333, 0.1667, 0.5284], ["Ga", 0.0, 0.5, 0.4867], ["Ga", 0.1667, 0.8333, 0.4867], ["Ga", 0.0, 0.0, 0.4867], ["Ga", 0.1667, 0.3333, 0.4867], ["Ga", 0.3333, 0.6667, 0.4867], ["Ga", 0.3333, 0.1667, 0.4867], ["Ga", 0.5, 0.5, 0.4867], ["Ga", 0.6667, 0.8333, 0.4867], ["Ga", 0.5, 0.0, 0.4867], ["Ga", 0.6667, 0.3333, 0.4867], ["Ga", 0.8333, 0.6667, 0.4867], ["Ga", 0.8333, 0.1667, 0.4867], ["N", 0.1667, 0.6667, 0.4731], ["N", 0.3333, 1.0, 0.4731], ["N", 0.1667, 0.1667, 0.4731], ["N", 0.3333, 0.5, 0.4731], ["N", 0.5, 0.8333, 0.4731], ["N", 0.5, 0.3333, 0.4731], ["N", 0.6667, 0.6667, 0.4731], ["N", 0.8333, 1.0, 0.4731], ["N", 0.6667, 0.1667, 0.4731], ["N", 0.8333, 0.5, 0.4731], ["N", 0.0, 0.8333, 0.4731], ["N", 1.0, 0.3333, 0.4731], ["Ga", 0.1667, 0.6667, 0.4314], ["Ga", 0.3333, 1.0, 0.4314], ["Ga", 0.1667, 0.1667, 0.4314], ["Ga", 0.3333, 0.5, 0.4314], ["Ga", 0.5, 0.8333, 0.4314], ["Ga", 0.5, 0.3333, 0.4314], ["Ga", 0.6667, 0.6667, 0.4314], ["Ga", 0.8333, 1.0, 0.4314], ["Ga", 0.6667, 0.1667, 0.4314], ["Ga", 0.8333, 0.5, 0.4314], ["Ga", 0.0, 0.8333, 0.4314], ["Ga", 1.0, 0.3333, 0.4314], ["N", 0.0, 0.5, 0.4178], ["N", 0.1667, 0.8333, 0.4178], ["N", 0.0, 0.0, 0.4178], ["N", 0.1667, 0.3333, 0.4178], ["N", 0.3333, 0.6667, 0.4178], ["N", 0.3333, 0.1667, 0.4178], ["N", 0.5, 0.5, 0.4178], ["N", 0.6667, 0.8333, 0.4178], ["N", 0.5, 0.0, 0.4178], ["N", 0.6667, 0.3333, 0.4178], ["N", 0.8333, 0.6667, 0.4178], ["N", 0.8333, 0.1667, 0.4178], ["Ga", 0.0, 0.5, 0.3761], ["Ga", 0.1667, 0.8333, 0.3761], ["Ga", 0.0, 0.0, 0.3761], ["Ga", 0.1667, 0.3333, 0.3761], ["Ga", 0.3333, 0.6667, 0.3761], ["Ga", 0.3333, 0.1667, 0.3761], ["Ga", 0.5, 0.5, 0.3761], ["Ga", 0.6667, 0.8333, 0.3761], ["Ga", 0.5, 0.0, 0.3761], ["Ga", 0.6667, 0.3333, 0.3761], ["Ga", 0.8333, 0.6667, 0.3761], ["Ga", 0.8333, 0.1667, 0.3761], ["N", 0.1667, 0.6667, 0.3625], ["N", 0.3333, 1.0, 0.3625], ["N", 0.1667, 0.1667, 0.3625], ["N", 0.3333, 0.5, 0.3625], ["N", 0.5, 0.8333, 0.3625], ["N", 0.5, 0.3333, 0.3625], ["N", 0.6667, 0.6667, 0.3625], ["N", 0.8333, 1.0, 0.3625], ["N", 0.6667, 0.1667, 0.3625], ["N", 0.8333, 0.5, 0.3625], ["N", 0.0, 0.8333, 0.3625], ["N", 1.0, 0.3333, 0.3625], ["H", 0.3333, 1.0, 0.3408], ["H", 0.1667, 0.1667, 0.3408], ["H", 0.3333, 0.5, 0.3408], ["H", 0.5, 0.8333, 0.3408], ["H", 0.6667, 0.6667, 0.3408], ["H", 0.6667, 0.1667, 0.3408], ["H", 0.8333, 0.5, 0.3408], ["H", 0.0, 0.8333, 0.3408], ["H", 1.0, 0.3333, 0.3408], ["Ga", 0.0064, 0.5087, 0.0004], ["Ga", 0.1671, 0.838, 0.9987], ["Ga", 0.0018, 0.0057, 0.0005], ["Ga", 0.1691, 0.3377, 0.9993], ["Ga", 0.3348, 0.6755, 0.9983], ["Ga", 0.336, 0.1761, 0.9984], ["Ga", 0.5082, 0.5075, 0.0011], ["Ga", 0.6694, 0.8396, 0.0017], ["Ga", 0.5023, 0.0053, 0.9986], ["Ga", 0.67, 0.3384, 0.0026], ["Ga", 0.8361, 0.6709, 0.0031], ["Ga", 0.8388, 0.1723, 0.0004], ["N", 0.1703, 0.675, 0.0138], ["N", 0.3347, 0.0061, 0.0119], ["N", 0.1689, 0.1717, 0.0136], ["N", 0.3367, 0.5068, 0.012], ["N", 0.501, 0.8392, 0.0135], ["N", 0.5018, 0.3376, 0.0142], ["N", 0.6709, 0.6732, 0.0151], ["N", 0.8367, 0.0057, 0.0143], ["N", 0.6695, 0.1687, 0.0137], ["N", 0.8389, 0.5057, 0.015], ["N", 0.0033, 0.8397, 0.0136], ["N", 0.0048, 0.3409, 0.0134], ["Ga", 0.1675, 0.6681, 0.0551], ["Ga", 0.3337, 0.0009, 0.0542], ["Ga", 0.1674, 0.1675, 0.055], ["Ga", 0.3334, 0.5012, 0.0545], ["Ga", 0.4995, 0.834, 0.0549], ["Ga", 0.4995, 0.3333, 0.0555], ["Ga", 0.6669, 0.6673, 0.0561], ["Ga", 0.834, 0.0008, 0.0556], ["Ga", 0.6668, 0.1659, 0.0552], ["Ga", 0.8345, 0.5006, 0.0561], ["Ga", 0.0014, 0.8347, 0.0554], ["Ga", 0.0009, 0.3344, 0.0551], ["N", 0.0, 0.5, 0.0689], ["N", 0.1667, 0.8333, 0.0689], ["N", 0.0, 0.0, 0.0689], ["N", 0.1667, 0.3333, 0.0689], ["N", 0.3333, 0.6667, 0.0689], ["N", 0.3333, 0.1667, 0.0689], ["N", 0.5, 0.5, 0.0689], ["N", 0.6667, 0.8333, 0.0689], ["N", 0.5, 0.0, 0.0689], ["N", 0.6667, 0.3333, 0.0689], ["N", 0.8333, 0.6667, 0.0689], ["N", 0.8333, 0.1667, 0.0689], ["Ga", 0.0, 0.5, 0.1106], ["Ga", 0.1667, 0.8333, 0.1106], ["Ga", 0.0, 0.0, 0.1106], ["Ga", 0.1667, 0.3333, 0.1106], ["Ga", 0.3333, 0.6667, 0.1106], ["Ga", 0.3333, 0.1667, 0.1106], ["Ga", 0.5, 0.5, 0.1106], ["Ga", 0.6667, 0.8333, 0.1106], ["Ga", 0.5, 0.0, 0.1106], ["Ga", 0.6667, 0.3333, 0.1106], ["Ga", 0.8333, 0.6667, 0.1106], ["Ga", 0.8333, 0.1667, 0.1106], ["N", 0.1667, 0.6667, 0.1242], ["N", 0.3333, 1.0, 0.1242], ["N", 0.1667, 0.1667, 0.1242], ["N", 0.3333, 0.5, 0.1242], ["N", 0.5, 0.8333, 0.1242], ["N", 0.5, 0.3333, 0.1242], ["N", 0.6667, 0.6667, 0.1242], ["N", 0.8333, 1.0, 0.1242], ["N", 0.6667, 0.1667, 0.1242], ["N", 0.8333, 0.5, 0.1242], ["N", 0.0, 0.8333, 0.1242], ["N", 1.0, 0.3333, 0.1242], ["Ga", 0.1667, 0.6667, 0.1659], ["Ga", 0.3333, 1.0, 0.1659], ["Ga", 0.1667, 0.1667, 0.1659], ["Ga", 0.3333, 0.5, 0.1659], ["Ga", 0.5, 0.8333, 0.1659], ["Ga", 0.5, 0.3333, 0.1659], ["Ga", 0.6667, 0.6667, 0.1659], ["Ga", 0.8333, 1.0, 0.1659], ["Ga", 0.6667, 0.1667, 0.1659], ["Ga", 0.8333, 0.5, 0.1659], ["Ga", 0.0, 0.8333, 0.1659], ["Ga", 1.0, 0.3333, 0.1659], ["N", 0.0, 0.5, 0.1795], ["N", 0.1667, 0.8333, 0.1795], ["N", 0.0, 0.0, 0.1795], ["N", 0.1667, 0.3333, 0.1795], ["N", 0.3333, 0.6667, 0.1795], ["N", 0.3333, 0.1667, 0.1795], ["N", 0.5, 0.5, 0.1795], ["N", 0.6667, 0.8333, 0.1795], ["N", 0.5, 0.0, 0.1795], ["N", 0.6667, 0.3333, 0.1795], ["N", 0.8333, 0.6667, 0.1795], ["N", 0.8333, 0.1667, 0.1795], ["Ga", 0.0, 0.5, 0.2212], ["Ga", 0.1667, 0.8333, 0.2212], ["Ga", 0.0, 0.0, 0.2212], ["Ga", 0.1667, 0.3333, 0.2212], ["Ga", 0.3333, 0.6667, 0.2212], ["Ga", 0.3333, 0.1667, 0.2212], ["Ga", 0.5, 0.5, 0.2212], ["Ga", 0.6667, 0.8333, 0.2212], ["Ga", 0.5, 0.0, 0.2212], ["Ga", 0.6667, 0.3333, 0.2212], ["Ga", 0.8333, 0.6667, 0.2212], ["Ga", 0.8333, 0.1667, 0.2212], ["N", 0.1667, 0.6667, 0.2348], ["N", 0.3333, 1.0, 0.2348], ["N", 0.1667, 0.1667, 0.2348], ["N", 0.3333, 0.5, 0.2348], ["N", 0.5, 0.8333, 0.2348], ["N", 0.5, 0.3333, 0.2348], ["N", 0.6667, 0.6667, 0.2348], ["N", 0.8333, 1.0, 0.2348], ["N", 0.6667, 0.1667, 0.2348], ["N", 0.8333, 0.5, 0.2348], ["N", 0.0, 0.8333, 0.2348], ["N", 1.0, 0.3333, 0.2348], ["H", 0.3333, 1.0, 0.2565], ["H", 0.1667, 0.1667, 0.2565], ["H", 0.3333, 0.5, 0.2565], ["H", 0.5, 0.8333, 0.2565], ["H", 0.6667, 0.6667, 0.2565], ["H", 0.6667, 0.1667, 0.2565], ["H", 0.8333, 0.5, 0.2565], ["H", 0.0, 0.8333, 0.2565], ["H", 1.0, 0.3333, 0.2565], ["O", 0.6178, 0.7847, 0.7993], ["O", 0.4389, 0.5236, 0.8319], ["O", 0.8874, 0.6469, 0.6836], ["Dy", 0.3365, 0.0369, 0.9314], ["O", 0.9918, 0.2878, 0.6898], ["Ga", 0.4708, 0.738, 0.7735], ["O", 0.3425, 0.1997, 0.9592], ["O", 0.627, 0.2729, 0.6671], ["O", 0.3256, 0.7042, 0.9599], ["O", 0.8342, 0.7861, 0.9179], ["Dy", 0.9182, 0.1002, 0.6635], ["O", 0.6367, 0.8295, 0.8568], ["O", 0.9996, 0.0081, 0.9605], ["O", 0.1216, 0.4278, 0.8608], ["O", 0.1355, 0.8817, 0.6964], ["Dy", 0.9446, 0.572, 0.7587], ["O", 0.5233, 0.3194, 0.8244], ["O", 0.1306, 0.3015, 0.638], ["O", 0.3321, 0.6537, 0.6388], ["O", 0.8171, 0.6091, 0.7999], ["O", 0.33, 0.203, 0.6886], ["O", 0.7775, 0.1016, 0.7445], ["O", 0.8357, 0.6609, 0.631], ["Dy", 0.3521, 0.3617, 0.793], ["O", 0.5101, 0.02, 0.9588], ["O", 0.0136, 0.5438, 0.961], ["O", 0.2904, 0.2092, 0.8568], ["Ga", 0.8425, 0.5129, 0.9485], ["Dy", 0.6036, 0.1092, 0.7621], ["Ga", 0.3552, 0.8566, 0.8708], ["Dy", 0.1557, 0.533, 0.8185], ["Ga", 0.9821, 0.6631, 0.6503], ["O", 0.6503, 0.8192, 0.6379], ["Ga", 0.2809, 0.5361, 0.8844], ["O", 0.2673, 0.1339, 0.7967], ["Dy", 0.7126, 0.713, 0.8789], ["O", 0.2684, 0.5076, 0.7052], ["O", 0.5529, 0.6667, 0.9143], ["Ga", 0.6655, 0.3447, 0.7049], ["Ga", 0.9752, 0.7212, 0.8247], ["O", 0.1454, 0.8177, 0.6363], ["Ga", 0.1721, 0.6826, 0.9369], ["O", 0.9254, 0.7894, 0.8568], ["O", 0.1512, 0.8424, 0.9583], ["Ga", 0.8965, 0.2603, 0.7228], ["Ga", 0.9997, 0.8627, 0.9392], ["Dy", 0.696, 0.186, 0.9355], ["Dy", 0.2868, 0.8482, 0.7223], ["Dy", 0.641, 0.8934, 0.7142], ["O", 0.1279, 0.9707, 0.91], ["Ga", 0.0049, 0.1684, 0.9429], ["O", 0.9037, 0.7351, 0.7425], ["O", 0.9674, 0.9992, 0.7776], ["O", 0.9914, 0.5797, 0.8429], ["Dy", 0.706, 0.0586, 0.8595], ["O", 0.6997, 0.3529, 0.9645], ["O", 0.0391, 0.3297, 0.7498], ["Dy", 0.1978, 0.014, 0.6592], ["O", 0.7136, 0.1903, 0.8008], ["O", 0.8182, 0.3825, 0.7273], ["O", 0.8096, 0.1724, 0.6345], ["Dy", 0.9835, 0.4859, 0.8847], ["O", 0.3377, 0.8509, 0.9104], ["O", 0.6647, 0.8305, 0.963], ["Dy", 0.7906, 0.7805, 0.7765], ["O", 0.537, 0.5231, 0.9621], ["O", 0.8524, 0.8929, 0.693], ["O", 0.009, 0.5177, 0.6386], ["Dy", 0.763, 0.3913, 0.8205], ["Dy", 0.9394, 0.1927, 0.7907], ["Dy", 0.094, 0.217, 0.8628], ["O", 0.5458, 0.7018, 0.6868], ["O", 0.1494, 0.641, 0.7407], ["Ga", 0.4753, 0.3158, 0.6615], ["O", 0.0101, 0.1919, 0.9052], ["Ga", 0.1305, 0.9878, 0.7766], ["O", 0.5897, 0.457, 0.6944], ["O", 0.3942, 0.3386, 0.7477], ["O", 0.358, 0.7176, 0.8061], ["Ga", 0.1898, 0.4959, 0.7402], ["O", 0.534, 0.1924, 0.7269], ["O", 0.4898, 0.0032, 0.8503], ["O", 0.166, 0.3217, 0.9597], ["O", 0.7628, 0.3035, 0.8638], ["O", 0.9058, 0.129, 0.8373], ["O", 0.3732, 0.1736, 0.6342], ["Ga", 0.3598, 0.1851, 0.7273], ["O", 0.0902, 0.8208, 0.7951], ["Ga", 0.4943, 0.7186, 0.8313], ["O", 0.8355, 0.6692, 0.9625], ["Ga", 0.9493, 0.8059, 0.7065], ["O", 0.8582, 0.1759, 0.9611], ["Dy", 0.3573, 0.0896, 0.8329], ["O", 0.2106, 0.8799, 0.8573], ["O", 0.1743, 0.5459, 0.9128], ["Dy", 0.3607, 0.3854, 0.9361], ["Ga", 0.0687, 0.8304, 0.8831], ["O", 0.2521, 0.013, 0.7456], ["O", 0.3491, 0.5478, 0.7628], ["O", 0.5155, 0.2033, 0.9087], ["O", 0.0336, 0.685, 0.9088], ["Dy", 0.4668, 0.5329, 0.721], ["Dy", 0.1552, 0.4666, 0.6646], ["O", 0.3513, 0.6919, 0.8617], ["Ga", 0.4828, 0.7969, 0.6581], ["O", 0.4787, 0.8854, 0.7514], ["Dy", 0.6978, 0.6654, 0.6641], ["O", 0.0188, 0.0042, 0.6374], ["O", 0.5058, 0.9759, 0.6374], ["Ga", 0.6501, 0.1235, 0.6568], ["O", 0.6174, 0.7257, 0.7452], ["O", 0.4355, 0.8624, 0.691], ["O", 0.1522, 0.3348, 0.8071], ["O", 0.6219, 0.4789, 0.8746], ["O", 0.7236, 0.073, 0.686], ["O", 0.8023, 0.4144, 0.9145], ["Dy", 0.5165, 0.8361, 0.9308], ["O", 0.9592, 0.447, 0.7935], ["Ga", 0.4464, 0.3917, 0.8557], ["Ga", 0.6514, 0.3407, 0.8879], ["Ga", 0.6801, 0.6911, 0.9444], ["O", 0.6626, 0.0234, 0.9057], ["O", 0.3416, 0.4129, 0.8899], ["O", 0.5225, 0.4752, 0.6388]]}, "structure_after_r2scan": {"lattice_angstrom": [[9.567, 5.524, 0.0], [-9.567, 5.524, 0.0], [0.0, 0.0, 46.975]], "sites_fractional": [["Ga", 0.0001, 0.4955, 0.5987], ["Ga", 0.1624, 0.8256, 0.5971], ["Ga", 0.0008, 0.9952, 0.5984], ["Ga", 0.1613, 0.3227, 0.5997], ["Ga", 0.3309, 0.6593, 0.5993], ["Ga", 0.3363, 0.1643, 0.5964], ["Ga", 0.4996, 0.4933, 0.6002], ["Ga", 0.6623, 0.8284, 0.599], ["Ga", 0.4942, 0.9897, 0.5984], ["Ga", 0.6661, 0.3308, 0.59], ["Ga", 0.8308, 0.6657, 0.5933], ["Ga", 0.83, 0.1636, 0.5965], ["N", 0.1659, 0.6607, 0.584], ["N", 0.3308, 0.9933, 0.584], ["N", 0.1675, 0.1624, 0.5839], ["N", 0.3313, 0.4915, 0.5858], ["N", 0.4959, 0.8261, 0.584], ["N", 0.5002, 0.332, 0.5827], ["N", 0.6597, 0.6613, 0.5836], ["N", 0.832, 0.9954, 0.5847], ["N", 0.6599, 0.1598, 0.5833], ["N", 0.8351, 0.496, 0.5828], ["N", 0.0006, 0.832, 0.5823], ["N", 0.9983, 0.3302, 0.584], ["Ga", 0.1673, 0.6661, 0.5426], ["Ga", 0.333, 0.9987, 0.5424], ["Ga", 0.1662, 0.1665, 0.5426], ["Ga", 0.3329, 0.4988, 0.5436], ["Ga", 0.4992, 0.8317, 0.5427], ["Ga", 0.4983, 0.334, 0.5412], ["Ga", 0.6642, 0.6661, 0.5423], ["Ga", 0.8332, 0.9984, 0.5428], ["Ga", 0.6655, 0.1638, 0.5413], ["Ga", 0.8358, 0.5008, 0.541], ["Ga", 0.0014, 0.8349, 0.5416], ["Ga", 0.0008, 0.3337, 0.5426], ["N", 0.0, 0.5, 0.5284], ["N", 0.1667, 0.8333, 0.5284], ["N", 0.0, 0.0, 0.5284], ["N", 0.1667, 0.3333, 0.5284], ["N", 0.3333, 0.6667, 0.5284], ["N", 0.3333, 0.1667, 0.5284], ["N", 0.5, 0.5, 0.5284], ["N", 0.6667, 0.8333, 0.5284], ["N", 0.5, 0.0, 0.5284], ["N", 0.6667, 0.3333, 0.5284], ["N", 0.8333, 0.6667, 0.5284], ["N", 0.8333, 0.1667, 0.5284], ["Ga", 0.0, 0.5, 0.4867], ["Ga", 0.1667, 0.8333, 0.4867], ["Ga", 0.0, 0.0, 0.4867], ["Ga", 0.1667, 0.3333, 0.4867], ["Ga", 0.3333, 0.6667, 0.4867], ["Ga", 0.3333, 0.1667, 0.4867], ["Ga", 0.5, 0.5, 0.4867], ["Ga", 0.6667, 0.8333, 0.4867], ["Ga", 0.5, 0.0, 0.4867], ["Ga", 0.6667, 0.3333, 0.4867], ["Ga", 0.8333, 0.6667, 0.4867], ["Ga", 0.8333, 0.1667, 0.4867], ["N", 0.1667, 0.6667, 0.4731], ["N", 0.3333, 1.0, 0.4731], ["N", 0.1667, 0.1667, 0.4731], ["N", 0.3333, 0.5, 0.4731], ["N", 0.5, 0.8333, 0.4731], ["N", 0.5, 0.3333, 0.4731], ["N", 0.6667, 0.6667, 0.4731], ["N", 0.8333, 1.0, 0.4731], ["N", 0.6667, 0.1667, 0.4731], ["N", 0.8333, 0.5, 0.4731], ["N", 0.0, 0.8333, 0.4731], ["N", 1.0, 0.3333, 0.4731], ["Ga", 0.1667, 0.6667, 0.4314], ["Ga", 0.3333, 1.0, 0.4314], ["Ga", 0.1667, 0.1667, 0.4314], ["Ga", 0.3333, 0.5, 0.4314], ["Ga", 0.5, 0.8333, 0.4314], ["Ga", 0.5, 0.3333, 0.4314], ["Ga", 0.6667, 0.6667, 0.4314], ["Ga", 0.8333, 1.0, 0.4314], ["Ga", 0.6667, 0.1667, 0.4314], ["Ga", 0.8333, 0.5, 0.4314], ["Ga", 0.0, 0.8333, 0.4314], ["Ga", 1.0, 0.3333, 0.4314], ["N", 0.0, 0.5, 0.4178], ["N", 0.1667, 0.8333, 0.4178], ["N", 0.0, 0.0, 0.4178], ["N", 0.1667, 0.3333, 0.4178], ["N", 0.3333, 0.6667, 0.4178], ["N", 0.3333, 0.1667, 0.4178], ["N", 0.5, 0.5, 0.4178], ["N", 0.6667, 0.8333, 0.4178], ["N", 0.5, 0.0, 0.4178], ["N", 0.6667, 0.3333, 0.4178], ["N", 0.8333, 0.6667, 0.4178], ["N", 0.8333, 0.1667, 0.4178], ["Ga", 0.0, 0.5, 0.3761], ["Ga", 0.1667, 0.8333, 0.3761], ["Ga", 0.0, 0.0, 0.3761], ["Ga", 0.1667, 0.3333, 0.3761], ["Ga", 0.3333, 0.6667, 0.3761], ["Ga", 0.3333, 0.1667, 0.3761], ["Ga", 0.5, 0.5, 0.3761], ["Ga", 0.6667, 0.8333, 0.3761], ["Ga", 0.5, 0.0, 0.3761], ["Ga", 0.6667, 0.3333, 0.3761], ["Ga", 0.8333, 0.6667, 0.3761], ["Ga", 0.8333, 0.1667, 0.3761], ["N", 0.1667, 0.6667, 0.3625], ["N", 0.3333, 1.0, 0.3625], ["N", 0.1667, 0.1667, 0.3625], ["N", 0.3333, 0.5, 0.3625], ["N", 0.5, 0.8333, 0.3625], ["N", 0.5, 0.3333, 0.3625], ["N", 0.6667, 0.6667, 0.3625], ["N", 0.8333, 1.0, 0.3625], ["N", 0.6667, 0.1667, 0.3625], ["N", 0.8333, 0.5, 0.3625], ["N", 0.0, 0.8333, 0.3625], ["N", 1.0, 0.3333, 0.3625], ["H", 0.3333, 1.0, 0.3408], ["H", 0.1667, 0.1667, 0.3408], ["H", 0.3333, 0.5, 0.3408], ["H", 0.5, 0.8333, 0.3408], ["H", 0.6667, 0.6667, 0.3408], ["H", 0.6667, 0.1667, 0.3408], ["H", 0.8333, 0.5, 0.3408], ["H", 0.0, 0.8333, 0.3408], ["H", 1.0, 0.3333, 0.3408], ["Ga", 0.0049, 0.5078, 0.0001], ["Ga", 0.1655, 0.8367, 0.9984], ["Ga", 0.0009, 0.005, 0.0002], ["Ga", 0.1677, 0.3366, 0.9989], ["Ga", 0.3332, 0.6746, 0.9981], ["Ga", 0.3348, 0.1746, 0.9983], ["Ga", 0.507, 0.5068, 0.001], ["Ga", 0.6682, 0.8389, 0.0014], ["Ga", 0.501, 0.0043, 0.9983], ["Ga", 0.6686, 0.3373, 0.0024], ["Ga", 0.8348, 0.6701, 0.0027], ["Ga", 0.8375, 0.1716, 0.0002], ["N", 0.1689, 0.674, 0.0136], ["N", 0.3334, 0.0047, 0.0118], ["N", 0.1679, 0.1709, 0.0135], ["N", 0.3354, 0.5059, 0.0119], ["N", 0.4999, 0.8383, 0.0133], ["N", 0.5007, 0.3369, 0.0142], ["N", 0.6702, 0.6727, 0.015], ["N", 0.8359, 0.0051, 0.0141], ["N", 0.6683, 0.1677, 0.0135], ["N", 0.8378, 0.5052, 0.0149], ["N", 0.0021, 0.8389, 0.0134], ["N", 0.0038, 0.3403, 0.0131], ["Ga", 0.1673, 0.668, 0.0549], ["Ga", 0.3335, 0.0008, 0.0541], ["Ga", 0.1673, 0.1674, 0.0549], ["Ga", 0.3332, 0.501, 0.0544], ["Ga", 0.4993, 0.834, 0.0548], ["Ga", 0.4993, 0.3332, 0.0554], ["Ga", 0.6669, 0.6674, 0.056], ["Ga", 0.8339, 0.0007, 0.0554], ["Ga", 0.6666, 0.1657, 0.0551], ["Ga", 0.8345, 0.5006, 0.0559], ["Ga", 0.0012, 0.8347, 0.0552], ["Ga", 0.0008, 0.3344, 0.0549], ["N", 0.0, 0.5, 0.0689], ["N", 0.1667, 0.8333, 0.0689], ["N", 0.0, 0.0, 0.0689], ["N", 0.1667, 0.3333, 0.0689], ["N", 0.3333, 0.6667, 0.0689], ["N", 0.3333, 0.1667, 0.0689], ["N", 0.5, 0.5, 0.0689], ["N", 0.6667, 0.8333, 0.0689], ["N", 0.5, 0.0, 0.0689], ["N", 0.6667, 0.3333, 0.0689], ["N", 0.8333, 0.6667, 0.0689], ["N", 0.8333, 0.1667, 0.0689], ["Ga", 0.0, 0.5, 0.1106], ["Ga", 0.1667, 0.8333, 0.1106], ["Ga", 0.0, 0.0, 0.1106], ["Ga", 0.1667, 0.3333, 0.1106], ["Ga", 0.3333, 0.6667, 0.1106], ["Ga", 0.3333, 0.1667, 0.1106], ["Ga", 0.5, 0.5, 0.1106], ["Ga", 0.6667, 0.8333, 0.1106], ["Ga", 0.5, 0.0, 0.1106], ["Ga", 0.6667, 0.3333, 0.1106], ["Ga", 0.8333, 0.6667, 0.1106], ["Ga", 0.8333, 0.1667, 0.1106], ["N", 0.1667, 0.6667, 0.1242], ["N", 0.3333, 1.0, 0.1242], ["N", 0.1667, 0.1667, 0.1242], ["N", 0.3333, 0.5, 0.1242], ["N", 0.5, 0.8333, 0.1242], ["N", 0.5, 0.3333, 0.1242], ["N", 0.6667, 0.6667, 0.1242], ["N", 0.8333, 1.0, 0.1242], ["N", 0.6667, 0.1667, 0.1242], ["N", 0.8333, 0.5, 0.1242], ["N", 0.0, 0.8333, 0.1242], ["N", 1.0, 0.3333, 0.1242], ["Ga", 0.1667, 0.6667, 0.1659], ["Ga", 0.3333, 1.0, 0.1659], ["Ga", 0.1667, 0.1667, 0.1659], ["Ga", 0.3333, 0.5, 0.1659], ["Ga", 0.5, 0.8333, 0.1659], ["Ga", 0.5, 0.3333, 0.1659], ["Ga", 0.6667, 0.6667, 0.1659], ["Ga", 0.8333, 1.0, 0.1659], ["Ga", 0.6667, 0.1667, 0.1659], ["Ga", 0.8333, 0.5, 0.1659], ["Ga", 0.0, 0.8333, 0.1659], ["Ga", 1.0, 0.3333, 0.1659], ["N", 0.0, 0.5, 0.1795], ["N", 0.1667, 0.8333, 0.1795], ["N", 0.0, 0.0, 0.1795], ["N", 0.1667, 0.3333, 0.1795], ["N", 0.3333, 0.6667, 0.1795], ["N", 0.3333, 0.1667, 0.1795], ["N", 0.5, 0.5, 0.1795], ["N", 0.6667, 0.8333, 0.1795], ["N", 0.5, 0.0, 0.1795], ["N", 0.6667, 0.3333, 0.1795], ["N", 0.8333, 0.6667, 0.1795], ["N", 0.8333, 0.1667, 0.1795], ["Ga", 0.0, 0.5, 0.2212], ["Ga", 0.1667, 0.8333, 0.2212], ["Ga", 0.0, 0.0, 0.2212], ["Ga", 0.1667, 0.3333, 0.2212], ["Ga", 0.3333, 0.6667, 0.2212], ["Ga", 0.3333, 0.1667, 0.2212], ["Ga", 0.5, 0.5, 0.2212], ["Ga", 0.6667, 0.8333, 0.2212], ["Ga", 0.5, 0.0, 0.2212], ["Ga", 0.6667, 0.3333, 0.2212], ["Ga", 0.8333, 0.6667, 0.2212], ["Ga", 0.8333, 0.1667, 0.2212], ["N", 0.1667, 0.6667, 0.2348], ["N", 0.3333, 1.0, 0.2348], ["N", 0.1667, 0.1667, 0.2348], ["N", 0.3333, 0.5, 0.2348], ["N", 0.5, 0.8333, 0.2348], ["N", 0.5, 0.3333, 0.2348], ["N", 0.6667, 0.6667, 0.2348], ["N", 0.8333, 1.0, 0.2348], ["N", 0.6667, 0.1667, 0.2348], ["N", 0.8333, 0.5, 0.2348], ["N", 0.0, 0.8333, 0.2348], ["N", 1.0, 0.3333, 0.2348], ["H", 0.3333, 1.0, 0.2565], ["H", 0.1667, 0.1667, 0.2565], ["H", 0.3333, 0.5, 0.2565], ["H", 0.5, 0.8333, 0.2565], ["H", 0.6667, 0.6667, 0.2565], ["H", 0.6667, 0.1667, 0.2565], ["H", 0.8333, 0.5, 0.2565], ["H", 0.0, 0.8333, 0.2565], ["H", 1.0, 0.3333, 0.2565], ["O", 0.6099, 0.7742, 0.7992], ["O", 0.4288, 0.5141, 0.8315], ["O", 0.8824, 0.6386, 0.6837], ["Dy", 0.3317, 0.0318, 0.9309], ["O", 0.9841, 0.2788, 0.6899], ["Ga", 0.4629, 0.7246, 0.7734], ["O", 0.3401, 0.1952, 0.9591], ["O", 0.6243, 0.2654, 0.6679], ["O", 0.3223, 0.703, 0.9597], ["O", 0.8291, 0.784, 0.9173], ["Dy", 0.9112, 0.0912, 0.664], ["O", 0.6268, 0.8217, 0.8568], ["O", 0.9965, 0.007, 0.9602], ["O", 0.1134, 0.419, 0.8609], ["O", 0.1304, 0.8743, 0.697], ["Dy", 0.9401, 0.5655, 0.7593], ["O", 0.5169, 0.3113, 0.8247], ["O", 0.128, 0.2984, 0.638], ["O", 0.3264, 0.6467, 0.6388], ["O", 0.808, 0.5978, 0.7997], ["O", 0.3303, 0.1929, 0.6894], ["O", 0.7679, 0.0947, 0.7446], ["O", 0.8341, 0.6611, 0.6312], ["Dy", 0.3414, 0.3496, 0.7934], ["O", 0.5068, 0.0173, 0.9584], ["O", 0.0098, 0.5415, 0.9608], ["O", 0.2821, 0.2034, 0.8565], ["Ga", 0.8389, 0.5102, 0.9481], ["Dy", 0.5924, 0.0937, 0.763], ["Ga", 0.3454, 0.8478, 0.8704], ["Dy", 0.1478, 0.5213, 0.8184], ["Ga", 0.9783, 0.6591, 0.6504], ["O", 0.6449, 0.8111, 0.638], ["Ga", 0.2724, 0.5281, 0.8845], ["O", 0.2575, 0.1224, 0.7972], ["Dy", 0.7048, 0.7062, 0.8785], ["O", 0.2612, 0.4972, 0.7052], ["O", 0.5478, 0.6623, 0.9141], ["Ga", 0.6656, 0.3413, 0.7053], ["Ga", 0.9662, 0.7101, 0.8245], ["O", 0.1423, 0.8147, 0.6364], ["Ga", 0.1678, 0.6782, 0.9365], ["O", 0.9158, 0.7782, 0.8567], ["O", 0.147, 0.8402, 0.9581], ["Ga", 0.8911, 0.2537, 0.7233], ["Ga", 0.9949, 0.861, 0.9389], ["Dy", 0.6913, 0.1823, 0.9351], ["Dy", 0.2798, 0.8377, 0.7227], ["Dy", 0.632, 0.8817, 0.7145], ["O", 0.1227, 0.9652, 0.9096], ["Ga", 0.001, 0.1673, 0.9424], ["O", 0.8971, 0.7271, 0.7425], ["O", 0.9608, 0.9896, 0.7777], ["O", 0.9838, 0.5697, 0.8427], ["Dy", 0.6969, 0.0511, 0.8591], ["O", 0.6969, 0.3504, 0.9644], ["O", 0.0338, 0.3178, 0.7501], ["Dy", 0.1931, 0.0088, 0.6597], ["O", 0.705, 0.1785, 0.8014], ["O", 0.822, 0.3835, 0.7268], ["O", 0.8058, 0.1649, 0.6346], ["Dy", 0.9765, 0.4789, 0.8844], ["O", 0.3301, 0.8437, 0.9101], ["O", 0.6596, 0.8274, 0.9627], ["Dy", 0.7848, 0.7706, 0.7768], ["O", 0.5326, 0.5209, 0.962], ["O", 0.8447, 0.8825, 0.693], ["O", 0.0047, 0.5135, 0.6385], ["Dy", 0.7552, 0.3807, 0.8204], ["Dy", 0.9293, 0.1815, 0.7909], ["Dy", 0.0846, 0.2092, 0.8622], ["O", 0.5383, 0.6922, 0.687], ["O", 0.1431, 0.6312, 0.7407], ["Ga", 0.4737, 0.3099, 0.662], ["O", 0.0002, 0.1868, 0.9046], ["Ga", 0.1237, 0.9764, 0.7767], ["O", 0.5865, 0.4507, 0.6948], ["O", 0.3846, 0.3277, 0.7481], ["O", 0.3488, 0.7064, 0.8055], ["Ga", 0.1822, 0.4846, 0.7401], ["O", 0.5381, 0.1939, 0.7289], ["O", 0.481, 0.9929, 0.8498], ["O", 0.1645, 0.3189, 0.9593], ["O", 0.7556, 0.2964, 0.8638], ["O", 0.8963, 0.1185, 0.8372], ["O", 0.3692, 0.1688, 0.6346], ["Ga", 0.3594, 0.1767, 0.7282], ["O", 0.0793, 0.8055, 0.7943], ["Ga", 0.4851, 0.7102, 0.8312], ["O", 0.8317, 0.6669, 0.9621], ["Ga", 0.9435, 0.7974, 0.7066], ["O", 0.8543, 0.1743, 0.9608], ["Dy", 0.3522, 0.0852, 0.8332], ["O", 0.2027, 0.8752, 0.857], ["O", 0.1662, 0.5386, 0.9128], ["Dy", 0.3586, 0.3799, 0.936], ["Ga", 0.0605, 0.8232, 0.8828], ["O", 0.2549, 0.0041, 0.7467], ["O", 0.3399, 0.535, 0.7629], ["O", 0.5084, 0.1992, 0.9083], ["O", 0.0272, 0.6779, 0.9083], ["Dy", 0.4587, 0.522, 0.7212], ["Dy", 0.1471, 0.4595, 0.6646], ["O", 0.3397, 0.6822, 0.8613], ["Ga", 0.4776, 0.7881, 0.6584], ["O", 0.4718, 0.8724, 0.7512], ["Dy", 0.6935, 0.6583, 0.6647], ["O", 0.0162, 0.0004, 0.6375], ["O", 0.5017, 0.97, 0.6374], ["Ga", 0.6459, 0.1159, 0.657], ["O", 0.6095, 0.7126, 0.7454], ["O", 0.4292, 0.8536, 0.6913], ["O", 0.1416, 0.3217, 0.8078], ["O", 0.6147, 0.474, 0.8744], ["O", 0.7161, 0.0591, 0.6856], ["O", 0.7954, 0.411, 0.9142], ["Dy", 0.5115, 0.832, 0.9302], ["O", 0.9508, 0.4347, 0.7936], ["Ga", 0.4378, 0.3858, 0.856], ["Ga", 0.6454, 0.3365, 0.8876], ["Ga", 0.6761, 0.6888, 0.944], ["O", 0.6539, 0.0186, 0.9053], ["O", 0.3361, 0.4074, 0.8901], ["O", 0.5219, 0.4698, 0.639]]}, "definitions": "The barrier for holes is the channel's valence edge less the insulator's, and that for electrons is the insulator's conduction edge less the channel's. By our own rule, the glass's valence edge passes over one filled level for every 20 anions, which in oxides usually puts it 0.2 to 0.7 eV under the highest, and with nitrogen can put it further. Its conduction edge passes over up to as many empty levels that are spread over fewer than ten atoms.", "run_times": ["r²SCAN and HSE06 on the channel's crystal in our DFT code (4 atoms): 11 s on 16 vCPUs (Intel Xeon).", "melt, quench and vibrations of the glass with PET-MAD, 6 runs (110 atoms): 1,610 to 2,680 s each on 4 vCPUs (AMD EPYC).", "r²SCAN relaxation of the glass in our DFT code, 6 runs (110 atoms): 219 to 532 s each on 16 vCPUs (Intel Xeon).", "levels of the glass in our DFT code, once with HSE06 and twice with dielectric-dependent PBE0, 6 runs (110 atoms): 431 to 652 s each on 16 vCPUs (Intel Xeon).", "melt and quench of the insulator on the channel with PET-MAD, 10 runs (292 atoms): 1,109 to 2,661 s each on 16 vCPUs (AMD EPYC).", "r²SCAN relaxation of the stack in our DFT code, 10 runs (382 atoms): 568 to 972 s each on 16 vCPUs (Intel Xeon)."]}